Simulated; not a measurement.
{"film": "RhSi", "face": "MnP-type RhSi(011)", "precursor": "Rh(Me-amd)(CO)2", "co_reactants": ["SiH4"], "abbreviations": {"HMe-amd": "N,N'-dimethylacetamidine, C4H10N2", "Me-amd": "N,N'-dimethylacetamidinate, C4H9N2"}, "about": "A calculated cycle of thermal atomic layer deposition (ALD), in growth on one face of the film itself, so it says nothing of nucleation on another material. Its values are calculated, and use a measurement only where they say so. The precursor and the process may never have been tried, and volatility wasn't calculated. * marks an adsorbed species, (g) a gas and (s) a solid. Formulas show which atoms are joined, and no multiple bonds.", "caveat": "In rev-vdW-DF2's tests of this slab with Cl, CO and an adatom, a finer k-mesh than the energies' moved an energy of adsorption by up to 0.02 eV (1.2%), and more held layers by 0.05 eV (3.8%), where the percentages are of those energies' mean size. The film is taken to be this form of the crystal, though it may grow in another, or be amorphous.", "series": ["Thermal ALD on MnP-type RhSi(011) with SiH4, in which the metal's precursor changes", "Thermal ALD on MnP-type RhSi(011) from Rh(Me-amd)(CO)2, in which the co-reactant changes", "Thermal ALD from Rh(Me-amd)(CO)2 and SiH4, in which the film or its face changes"], "conditions": "Rh(Me-amd)(CO)2 at 10 Pa for 2 s, then SiH4 at 100 Pa for 10 s, each followed by 5 s in vacuum.", "method": {"slab": "The slab was cut from the crystal at rev-vdW-DF2's lattice (a = 5.570, b = 3.107, c = 6.393 Å), and is 7.0 Å thick, with its lowest 50% of atoms held and Si outermost. In rev-vdW-DF2 it had the lowest surface energy of 38 endings of 9 low-index faces that aren't polar, each in its smallest cell, at chemical potentials midway between those of the film's equilibria with its two neighbouring solids.", "dft": "Plane-wave PAW DFT in our DFT code. Each adsorbed fragment and each step was calculated alone on a slab about 11 to 14 Å wide. Learned potentials proposed poses and paths, and rev-vdW-DF2 gave the structures and the adsorbates' harmonic vibrations. r²SCAN+rVV10, optB88-vdW and RPBE are single points on those. optB88-vdW is close kin to rev-vdW-DF2, so their agreement shows little. RPBE has no dispersion, and can leave a molecule unbound on those structures, which acts as a false barrier to its landing, so its kinetics means little for bulky precursors.", "network": "The steps were listed by rule: the loss of each ligand, the scissions of small fragments, chosen transfers of H and of ligands, and the ways to volatile products. A step outside that list may be faster. A metal complex or silane that any of our cycles doses is taken only in the pose in which it lands, even where a step makes it on the face. Some have a form that is lower by 0.2 to about 2 eV, so such a step can be far too slow. A larger ligand breaks down only by the one or two routes that a rough search with the learned potential PET-MAD found easiest, and takes H in one order. That choice matters: for one Ru precursor, adding other cycles' carbon fragments cut the growth 7 to 600 times, and the precursor's own deposition thousands of times.", "rates": "Harmonic transition-state theory, on the adsorbates' own modes less a saddle's lowest, with those under 50 cm⁻¹ raised to that, and ideal gases with their full entropy. There's no tunnelling, and equivalent paths count once. Diffusion and a molecule's landing in its adsorbed state are assumed to have no barrier. An atom joins or leaves a solid, with no barrier, as a bare adatom. On a flat face a lone one usually lies well above the solid, so the last ligand may leave more easily at a real step or island. A metal atom can also do so with one of the face's O, as at a kink, and in a further run with one halogen. Either can give etching, which may or may not be real. Where DFT's layers of a compound film's own elements, or of Al or Zn, gather into islands, atoms also pass straight between those and the solids, which can speed etching as well as growth, though a step's values are a lone adatom's. Other atoms first have to leave theirs.", "simulation": "Our own mean-field rate equations, with 15 sites a nm² and nothing fitted to measurements, ran from the clean face for up to 100 cycles. Residues can go on building up for thousands, so even a growth that isn't marked as still changing may later fall, or stop. By-products never return, one with a metal, Si or B but no C or H leaves no faster than its vapour pressure in that functional allows (where it isn't also a reactant, and the calculated solids and 100 Pa of O2 can make it up; RPBE's is often many powers of ten above the others', and can give false etching), and the face keeps its structure. In a cycle, residues stay on top and block the face, and a solid that their chemical potentials favour is only noted. The precursor was also run by itself, on the steps that all its cycles on this face share, and once more with its metal's carbides, nitrides, oxides and phosphides free to grow and one atomic layer of the film within reach. Any carbon of its own can also become graphite, with no barrier, in a third such run, and in no other. In those three its own O, and its N except on a nitride, are crowded as its other fragments are. No other solid has a surface of its own, so the model can miss the growth of an oxide that ends a real window. The cycles ended sooner only where they repeated exactly, or were very slow to integrate. Any others are marked as still changing if their deposit varied by over 5% plus 0.005 atoms a nm² in the last 30, unless they swing. A swing's mean can depend on the time steps. The metal and each calculated compound of the film's two elements can grow, with no barrier to nucleation or to mixing, though a bare metal atom reaches a compound only through its pure solid, and one atomic layer of the earlier film can react in each cycle, or in the whole of a reactant's run by itself. Many windows rest on that depth. Si or B that nothing takes up stays adsorbed, so its dose limits itself by assumption. Bare foreign adatoms that are under 1e-20 a site name no solid, unless the face also holds islands of them, or bare carbon chains.", "crowding": "A fragment's binding weakens as in DFT's layers of it, or of one with the same two or more atoms other than H, and steeply beyond the densest, which a small cell can make too sharp for a large ligand. Any other, and NH3, is raised by the layer's spreading pressure times its van der Waals footprint, and if it's volatile by at most its binding. Any attraction in DFT's layers is left out, unless single atoms gather into islands. A gas with a calculated vapour pressure counts as volatile above 1e-4 Pa, a sharp switch that can itself start or stop the growth. Only this cycle's own layers lend their curves, so another cycle on this face may crowd the same fragment differently. A molecule that may lie on top of the layer takes almost no room, so one that evaporates slowly can pile up past a layer. A metal complex's saddle is raised as its reactants are, and any other by the mean of its two sides. There are no hydrogen bonds between unlike species, so NH3 and H2O are hindered too much. In 5678 of our rev-vdW-DF2 calculations of a fragment or a saddle in a layer of another, made after this rule was chosen, the mean rise was 0.52 eV, and 0.80 eV by this rule, whose mean error was 0.50 eV (77% of the rises' mean size). 40% of those layers were of O, CO, Cl or F, and 75% on pure metals. A full layer can jam, since a step's products need their whole size in it, which can give a false lack of growth. Growth can be very sensitive to those sizes: making one residue 7% smaller cut one cycle's a hundredfold, and giving fragments that differ only in H their own sizes, in place of one, moved some onsets by over 200 K, in several functionals alike. The model also assumes that H crowds only H, that bare metal atoms crowd only each other, that a co-reactant's own O, N, halogen, Si, B, Al or Zn species crowd only each other (but for O beside a halide or oxide precursor), and that all the rest crowd each other. In DFT's layers those groups do crowd each other. The assumption stands in for a real layer's defects and for reactions on top of it, so the groups' amounts can add up to more than a real face holds. One further run has a single group. Where a layer was calculated in two cells, and its lone fragment binds more strongly in the wider one than in the narrower, that gain is left out, as is any smaller repulsion."}, "checks_against_measurements": ["This model missed our pass mark against published processes (70% of each outcome right, and temperatures within 50 K, better than guessing their median and 75% in order). So did an earlier version, whose cases guided its changes. It ran at its own doses, on flat faces, and is fitted to no case, but wasn't built blind to any. Growth counted, self-limited or not, at any temperature that the paper tried, unless one foreign solid stayed favoured. The figures are rev-vdW-DF2's. Its new cases are too few for a pass. Of 6 processes that grew the metal, it grew it in 3, but all of those are just old cases with one more dose. In 6 that grew an oxide or a nitride, it grew no metal, but nothing else either. For 7 precursors, its temperatures of decomposition were a mean 219 K from the published ones (42% of the absolute temperature; +162 K with its sign), or 120 K (23%; +40 K) if their carbon can become graphite, against 85 K for guessing their median. Many of the published ones are only upper bounds, and one is disputed. On the old cases, which are no test of the changes, it grew the metal in 19 of the 24 that did (RPBE in 4, and rev-vdW-DF2 in 2 if every adsorbate crowds every other), and wrongly in 3 of the 11 that didn't. It was off by 78 K (16%; +58 K) in 18 lowest reported temperatures of growth, against 47 K for guessing, and by 267 K (50%; +255 K) in 8 of decomposition, or 126 K (24%; +37 K) with graphite, against 86 K. Temperatures outside 50 to 650 °C count as those ends, and without graphite 9 of the 15 precursors didn't decompose below 650 °C. Most of the processes that grew the metal burn the ligands of Ru, Rh or Ir, and none confirms the model's growth from a chloride, or of a silicide or an aluminide.", "Against the tabulated enthalpies of 26 whole reactions of 12 precursors (halides, carbonyls and RuO₄), for each molecule of precursor, the mean absolute error was 1.57 eV (47% of the mean size) in rev-vdW-DF2, 1.59 (47%) in r²SCAN+rVV10, 1.94 (57%) in optB88-vdW and 1.76 (52%) in RPBE. Every one was too far uphill in every method, so the methods' spread doesn't show this error. VASP repeated three of them in all but RPBE, and was a further 0.05 to 0.36 eV uphill (2% to 13% of the error). In rev-vdW-DF2, 93 differences between them of over 0.3 eV (5.1 on average) were 15% off, and 95% had the right sign. So rev-vdW-DF2 missed our pass mark (0.5 eV and 15%). For 3 that burn two precursors' ligands, the mean absolute error was 5.53 eV (8.9% of the mean size) in rev-vdW-DF2, 4.46 (7.1%) in r²SCAN+rVV10, 5.67 (9.1%) in optB88-vdW and 4.88 (7.8%) in RPBE. So rev-vdW-DF2 missed our pass mark (the same).", "Against 15 barriers of small molecules on Ru, Rh, Ir and NiAl, derived from measurements (three are those of functionals that match molecular beams, one of them RPBE), the mean absolute error was 0.41 eV (46% of the mean size) in rev-vdW-DF2, 0.50 (55%) in r²SCAN+rVV10, 0.35 (39%) in optB88-vdW and 0.16 (18%) in RPBE. On average rev-vdW-DF2 put the 7 from the gas 0.56 eV (77%) too low, the 5 splittings on the surface 0.29 eV (31%) too low and the 3 recombinations 0.28 eV (22%) too high. In rev-vdW-DF2, 29 differences between them of over 0.2 eV (0.87 on average) were 58% off, and 86% had the right sign. So rev-vdW-DF2 missed our pass mark (0.2 eV and 25%, with differences under 50% off and 85% right in sign). RPBE met it. Trends between faces are barely tested. No measured case had a halogen, a precursor or a large ligand, or was on Mo or a silicide.", "Against 9 binding energies of H, O and small molecules on Ru, Rh and Ir, derived from measurements, the mean absolute error was 0.33 eV (29% of the mean size) in rev-vdW-DF2, 0.49 (43%) in r²SCAN+rVV10, 0.33 (29%) in optB88-vdW and 0.29 (25%) in RPBE. In rev-vdW-DF2, all of them were too strong. RPBE's error is mostly that of NH₃ and two alkanes, which it binds too weakly or not at all. In rev-vdW-DF2, 7 differences between them of over 0.2 eV (0.61 on average) were 25% off, and 100% had the right sign. So rev-vdW-DF2 missed our pass mark (0.2 eV and 25%, with differences under 50% off and 85% right in sign). Trends between faces are barely tested. No measured case had a halogen, a precursor or a large ligand, or was on Mo or a compound."], "this_network": {"fragments": 79, "steps": {"with a saddle": 124, "with no saddle on their lowest proposed path": 3}, "layers": 21}, "how_steps_are_given": "Each functional's list is the reaction energy and the barrier (electronic, in eV), and log10 of the rate constant per second at 200, 300 and 400 °C. All are for the bare face, and count from reactants that lie apart, so crowding changes them. A rate is the constant times each reactant's coverage, and a landing's is for one site at its dose's pressure. The bonds and the prefactor are rev-vdW-DF2's, and the prefactor goes with the electronic barrier at 300 °C. The lists of fastest steps rank only scissions, chosen transfers and desorption, and not additions or most other reverse steps, which may be faster.", "cycle": {"simulation": "rev-vdW-DF2's at 175 °C", "outcome": "unlimited growth, with solid C favoured", "its last cycle's balance for each Rh atom, to two figures, without traces but with side reactions, which an endless supply of gas can make huge": "Rh(Me-amd)(CO)2(g) + 1.3 SiH4(g) → 0.33 Rh3Si4(s) + 0.15 CH3CHNCH3(g) + 0.77 CH3NCCH2(g) + HCN(g) + 2 CO(g) + 3.9 H2(g)", "route": "One closed route along that cycle's net flows, for one unit of Rh3Si4. Others run beside it, so its net reaction needn't be the balance.", "net": {"reaction": "3 Rh(Me-amd)(CO)2(g) + 4 SiH4(g) → Rh3Si4(s) + 3 CH3NCCH2(g) + 3 HCN(g) + 6 CO(g) + 25/2 H2(g)", "electronic energy, and free energy at 200, 300 and 400 °C with each gas at 1 bar, in eV": {"rev-vdW-DF2": [8.34, -4.57, -6.85, -9.15], "r²SCAN+rVV10": [9.24, -3.68, -5.95, -8.25], "optB88-vdW": [8.58, -4.33, -6.6, -8.91], "RPBE": [7.75, -5.16, -7.43, -9.74]}, "agreement": "The functionals agree on the sign at 300 °C, where they differ by up to 1.48 eV, or 22% of its mean size.", "by_other_methods": {"about": "Enthalpy at 298 K, partly from measurement. The gases and the solid's free atoms are in each method, in Gaussians, with rev-vdW-DF2's vibrations. The atoms condense by their elements' measured enthalpies of sublimation (CRC Handbook, 2000), and a compound forms from its elements in rev-vdW-DF2. It has no spin–orbit coupling, whose lowering of a heavy atom would put deposition further downhill. No rate or simulation uses it. Against the tabulated enthalpies of 12 reductions of gaseous halides and oxides by H₂, the mean absolute error was 0.46 eV (20% of the mean size) in ωB97M-V, 0.55 (23%) in ωB97M(2) and 0.35 (15%) in CCSD(T). So ωB97M-V missed our pass mark (0.5 eV and 15%). On the 26 reactions by which the slabs' methods were checked, the mean absolute error was 0.72 eV (21% of the mean size) in ωB97M-V, 0.85 (25%) in ωB97M(2) and 0.32 (9.4%) in CCSD(T). On the 3 that burn ligands, the mean absolute error was 1.68 eV (2.7% of the mean size) in ωB97M-V, 1.68 (2.7%) in ωB97M(2) and 0.32 (2.1%) in CCSD(T) (on the 1 that gave a value). No scored case had Rh or Ir.", "enthalpy_at_25_°C_eV": {"CCSD(T)": 4.01, "ωB97M-V": 3.53, "ωB97M(2)": 5.24}}}, "doses": [{"dose": "Rh(Me-amd)(CO)2", "sum": "3 Rh(Me-amd)(CO)2(g) + 4 Si* → Rh3Si4(s) + 3 CH3NCCH2(g) + 3 HCN(g) + 6 CO(g) + 9/2 H2(g)", "steps": [{"step": "Rh(Me-amd)(CO)2(g) → Rh(Me-amd)(CO)2*", "times": "3", "rev-vdW-DF2": [-3.62, 0.0, 3.7, 3.7, 3.6], "r²SCAN+rVV10": [-4.01, 0.0, 3.7, 3.7, 3.6], "optB88-vdW": [-3.61, 0.0, 3.7, 3.7, 3.6], "RPBE": [-1.62, 0.0, 3.7, 3.7, 3.6]}, {"step": "Rh(Me-amd)(CO)2* → Rh(CO)2* + Me-amd*", "times": "3", "note": "Its lowest proposed path had no saddle. Any further barrier is the height of a pose on that path over the lowest one.", "rev-vdW-DF2": [-0.69, 0.0, 12.6, 12.6, 12.6], "r²SCAN+rVV10": [-0.72, 0.0, 12.7, 12.7, 12.6], "optB88-vdW": [-0.73, 0.0, 12.6, 12.5, 12.5], "RPBE": [-0.99, 0.1, 11.4, 11.5, 11.7], "log10_prefactor": 12.6}, {"step": "Me-amd* → CH3CNCH3* + CH3N*", "times": "3", "rev-vdW-DF2": [0.93, 1.07, 2.3, 4.2, 5.5], "r²SCAN+rVV10": [0.99, 1.1, 2.0, 3.9, 5.3], "optB88-vdW": [0.97, 1.13, 1.6, 3.6, 5.0], "RPBE": [1.15, 1.43, -1.6, 1.0, 2.8], "bonds_at_the_saddle": "N–C 2.10 Å", "log10_prefactor": 13.6}, {"step": "Rh(CO)2* → Rh(CO)* + CO*", "times": "3", "rev-vdW-DF2": [0.56, 0.96, 2.6, 4.3, 5.6], "r²SCAN+rVV10": [0.66, 1.05, 1.6, 3.5, 4.9], "optB88-vdW": [0.55, 0.87, 3.5, 5.1, 6.2], "RPBE": [0.63, 0.72, 5.1, 6.4, 7.3], "bonds_at_the_saddle": "Rh–C 2.52 Å", "log10_prefactor": 12.8}, {"step": "CH3CNCH3* → CH3NCCH2* + H*", "times": "3", "rev-vdW-DF2": [0.39, 1.22, 0.9, 2.9, 4.3], "r²SCAN+rVV10": [0.31, 1.3, 0.1, 2.2, 3.7], "optB88-vdW": [0.41, 1.23, 0.7, 2.8, 4.2], "RPBE": [0.41, 1.29, 0.1, 2.2, 3.8], "bonds_at_the_saddle": "C–H 1.62 Å", "log10_prefactor": 13.6}, {"step": "CH3NCCH2* → CH3NCCH2(g)", "times": "3", "rev-vdW-DF2": [2.26, 2.26, -4.3, -0.3, 2.5], "r²SCAN+rVV10": [2.54, 2.54, -7.4, -2.8, 0.4], "optB88-vdW": [2.18, 2.18, -3.5, 0.4, 3.1], "RPBE": [1.24, 1.24, 6.5, 8.6, 10.1], "log10_prefactor": 19.6}, {"step": "Rh(CO)* → Rh* + CO*", "times": "3", "rev-vdW-DF2": [0.85, 1.24, -0.5, 1.8, 3.4], "r²SCAN+rVV10": [0.98, 1.32, -1.3, 1.1, 2.9], "optB88-vdW": [0.84, 1.16, 0.4, 2.5, 4.0], "RPBE": [0.93, 1.08, 1.3, 3.3, 4.7], "bonds_at_the_saddle": "Rh–C 2.69 Å", "log10_prefactor": 12.7}, {"step": "CH3N* → CH2N* + H*", "times": "3", "rev-vdW-DF2": [-0.09, 0.41, 9.3, 9.9, 10.3], "r²SCAN+rVV10": [-0.16, 0.39, 9.5, 10.0, 10.4], "optB88-vdW": [-0.18, 0.43, 9.0, 9.6, 10.1], "RPBE": [-0.26, 0.47, 8.7, 9.3, 9.8], "bonds_at_the_saddle": "C–H 1.54 Å", "log10_prefactor": 13.5}, {"step": "CH2N* → HCN* + H*", "times": "3", "rev-vdW-DF2": [0.3, 0.89, 4.0, 5.4, 6.4], "r²SCAN+rVV10": [0.27, 0.92, 3.7, 5.1, 6.1], "optB88-vdW": [0.35, 1.03, 2.6, 4.2, 5.4], "RPBE": [0.48, 1.13, 1.4, 3.3, 4.6], "bonds_at_the_saddle": "C–H 1.46 Å", "log10_prefactor": 13.2}, {"step": "HCN* → HCN(g)", "times": "3", "rev-vdW-DF2": [1.05, 1.05, 6.1, 8.0, 9.2], "r²SCAN+rVV10": [1.18, 1.18, 4.8, 6.9, 8.3], "optB88-vdW": [1.0, 1.0, 6.7, 8.4, 9.6], "RPBE": [0.48, 0.48, 12.3, 13.0, 13.1], "log10_prefactor": 17.2}, {"step": "CO* → CO(g)", "times": "6", "rev-vdW-DF2": [1.28, 1.28, 3.1, 5.3, 6.8], "r²SCAN+rVV10": [1.32, 1.32, 2.7, 5.0, 6.5], "optB88-vdW": [1.23, 1.23, 3.6, 5.7, 7.2], "RPBE": [0.81, 0.81, 8.1, 9.4, 10.4], "log10_prefactor": 16.6}, {"step": "2 H* → H2*", "times": "9/2", "note": "Its top is the highest of several saddles.", "rev-vdW-DF2": [0.52, 0.73, 6.4, 7.7, 8.5], "r²SCAN+rVV10": [0.69, 0.84, 5.3, 6.7, 7.7], "optB88-vdW": [0.55, 0.88, 4.9, 6.4, 7.5], "RPBE": [0.46, 0.84, 5.3, 6.7, 7.7], "bonds_at_the_saddle": "H–H 1.30 Å", "log10_prefactor": 14.1}, {"step": "H2* → H2(g)", "times": "9/2", "rev-vdW-DF2": [0.05, 0.05, 11.7, 11.7, 11.6], "r²SCAN+rVV10": [0.05, 0.05, 11.7, 11.7, 11.6], "optB88-vdW": [0.07, 0.07, 11.6, 11.5, 11.5], "RPBE": [-0.01, 0.0, 12.4, 12.3, 12.1], "log10_prefactor": 12.2}, {"step": "Rh* → Rh(s)", "times": "3", "reaction_energy_eV": {"rev-vdW-DF2": -0.7, "r²SCAN+rVV10": -0.77, "optB88-vdW": -0.65, "RPBE": -0.54}}, {"step": "3/4 Rh(s) + Si* → 1/4 Rh3Si4(s)", "times": "4", "reaction_energy_eV": {"rev-vdW-DF2": -0.84, "r²SCAN+rVV10": -1.01, "optB88-vdW": -0.78, "RPBE": -0.84}}]}, {"dose": "SiH4", "sum": "4 SiH4(g) → 8 H2(g) + 4 Si*", "steps": [{"step": "SiH4(g) → SiH4*", "times": "4", "rev-vdW-DF2": [-0.42, 0.0, 5.2, 5.1, 5.1], "r²SCAN+rVV10": [-0.51, 0.0, 5.2, 5.1, 5.1], "optB88-vdW": [-0.37, 0.0, 5.2, 5.1, 5.1], "RPBE": [0.14, 0.14, 1.1, 1.6, 1.9]}, {"step": "SiH4* → SiH3* + H*", "times": "4", "rev-vdW-DF2": [-1.01, 0.09, 12.1, 12.3, 12.4], "r²SCAN+rVV10": [-1.13, 0.12, 11.8, 12.0, 12.2], "optB88-vdW": [-0.97, 0.05, 12.5, 12.6, 12.7], "RPBE": [-0.95, 0.05, 12.5, 12.6, 12.7], "bonds_at_the_saddle": "Si–H 1.60 Å", "log10_prefactor": 13.1}, {"step": "SiH3* → SiH2* + H*", "times": "4", "rev-vdW-DF2": [-0.09, 0.2, 11.1, 11.4, 11.6], "r²SCAN+rVV10": [-0.11, 0.19, 11.1, 11.4, 11.7], "optB88-vdW": [-0.14, 0.19, 11.1, 11.4, 11.7], "RPBE": [-0.1, 0.2, 11.0, 11.4, 11.6], "bonds_at_the_saddle": "Si–H 1.99 Å", "log10_prefactor": 13.1}, {"step": "SiH2* → SiH* + H*", "times": "4", "rev-vdW-DF2": [0.03, 0.46, 8.1, 8.9, 9.5], "r²SCAN+rVV10": [0.0, 0.49, 7.8, 8.7, 9.3], "optB88-vdW": [0.04, 0.52, 7.4, 8.3, 9.0], "RPBE": [-0.13, 0.36, 9.2, 9.8, 10.2], "bonds_at_the_saddle": "Si–H 1.71 Å", "log10_prefactor": 12.9}, {"step": "SiH* → Si* + H*", "times": "4", "rev-vdW-DF2": [-0.23, 0.35, 9.7, 10.3, 10.7], "r²SCAN+rVV10": [-0.21, 0.38, 9.4, 10.1, 10.5], "optB88-vdW": [-0.28, 0.38, 9.4, 10.1, 10.5], "RPBE": [-0.21, 0.4, 9.1, 9.8, 10.3], "bonds_at_the_saddle": "Si–H 1.58 Å", "log10_prefactor": 13.4}, {"step": "2 H* → H2*", "times": "8", "values": "as above"}, {"step": "H2* → H2(g)", "times": "8", "values": "as above"}]}]}, "competing_reactions": {"fastest_steps_of_each_reactant_and_ligand": {"Rh(Me-amd)(CO)2*": [{"step": "Rh(Me-amd)(CO)2* → Rh(CO)2* + Me-amd*", "values": "as above"}, {"step": "Rh(Me-amd)(CO)2* + H* → Rh(CO)2* + HMe-amd*", "rev-vdW-DF2": [-0.55, 0.51, 7.7, 8.5, 9.2], "r²SCAN+rVV10": [-0.52, 0.54, 7.4, 8.3, 9.0], "optB88-vdW": [-0.51, 0.62, 6.6, 7.6, 8.4], "RPBE": [-0.9, 0.53, 7.5, 8.4, 9.1], "bonds_at_the_saddle": "Rh–N 2.33 Å, N–H 1.64 Å", "log10_prefactor": 13.1}, {"step": "Rh(Me-amd)(CO)2* → Rh(Me-amd)(CO)* + CO*", "rev-vdW-DF2": [-0.14, 0.77, 4.9, 6.3, 7.3], "r²SCAN+rVV10": [-0.09, 0.89, 3.6, 5.2, 6.4], "optB88-vdW": [-0.16, 0.71, 5.6, 6.9, 7.8], "RPBE": [-0.1, 0.78, 4.8, 6.2, 7.2], "bonds_at_the_saddle": "Rh–C 2.36 Å", "log10_prefactor": 13.1}, {"step": "Rh(Me-amd)(CO)2* → Rh(Me-amd)(CO)2(g)", "rev-vdW-DF2": [3.62, 3.62, -17.7, -11.2, -6.6], "r²SCAN+rVV10": [4.01, 4.01, -21.9, -14.6, -9.5], "optB88-vdW": [3.61, 3.61, -17.7, -11.1, -6.6], "RPBE": [1.62, 1.62, 3.5, 6.3, 8.3], "log10_prefactor": 20.6}], "SiH4*": [{"step": "SiH4* → SiH3* + H*", "values": "as above"}, {"step": "SiH4* → SiH4(g)", "rev-vdW-DF2": [0.42, 0.42, 11.1, 11.7, 12.1], "r²SCAN+rVV10": [0.51, 0.51, 10.1, 10.9, 11.5], "optB88-vdW": [0.37, 0.37, 11.6, 12.2, 12.5], "RPBE": [-0.14, 0.0, 13.0, 13.1, 13.1], "log10_prefactor": 15.4}], "Me-amd*": [{"step": "Me-amd* → CH3CNCH3* + CH3N*", "values": "as above"}, {"step": "Me-amd* → CH3NC(CH2)NCH3* + H*", "rev-vdW-DF2": [0.67, 1.18, 1.9, 3.8, 5.1], "r²SCAN+rVV10": [0.67, 1.25, 1.2, 3.2, 4.6], "optB88-vdW": [0.67, 1.23, 1.4, 3.4, 4.7], "RPBE": [1.05, 1.53, -1.8, 0.7, 2.5], "bonds_at_the_saddle": "C–H 1.58 Å", "log10_prefactor": 14.1}], "CO*": [{"step": "CO* → CO(g)", "values": "as above"}, {"step": "CO* → C* + O*", "rev-vdW-DF2": [1.58, 2.48, -13.8, -9.2, -6.0], "r²SCAN+rVV10": [1.52, 2.57, -14.7, -10.0, -6.7], "optB88-vdW": [1.5, 2.41, -13.0, -8.6, -5.5], "RPBE": [1.65, 2.48, -13.8, -9.2, -6.0], "bonds_at_the_saddle": "C–O 2.26 Å", "log10_prefactor": 12.6}]}, "the_precursor_alone": {"about": "One dose and purge of the precursor on the clean face at 400 °C, in rev-vdW-DF2's simulation.", "gases_given_off_less_taken_up_per_nm2": {"CO(g)": 29000, "Rh(Me-amd)(CO)2(g)": -14000, "H2(g)": 11000, "HCN(g)": 9700, "CH3NCCH2(g)": 8100, "HMe-amd(g)": 4400, "CH3CHNCH3(g)": 2000}, "left_on_each_nm2": {"CN*": 0.12, "C2*": 0.11, "Rh*": 0.094}, "one_of_its_routes": "Rh(Me-amd)(CO)2(g) → Rh(s) + 3/4 HMe-amd(g) + 1/4 CH3NCCH2(g) + 1/4 HCN(g) + 2 CO(g)", "steps": [{"step": "Rh(Me-amd)(CO)2(g) → Rh(Me-amd)(CO)2*", "values": "as above"}, {"step": "Rh(Me-amd)(CO)2* → Rh(CO)2* + Me-amd*", "values": "as above"}, {"step": "Rh(CO)2* → Rh(CO)* + CO*", "values": "as above"}, {"step": "Rh(CO)* + Me-amd* → Rh(Me-amd)(CO)*", "rev-vdW-DF2": [-0.02, 0.38, 8.7, 9.4, 9.9], "r²SCAN+rVV10": [-0.03, 0.39, 8.7, 9.4, 9.9], "optB88-vdW": [0.02, 0.45, 8.0, 8.8, 9.4], "RPBE": [0.26, 0.66, 5.8, 7.0, 7.8], "bonds_at_the_saddle": "Rh–N 3.05 Å", "log10_prefactor": 12.8}, {"step": "Rh(Me-amd)(CO)* → Rh(Me-amd)* + CO*", "rev-vdW-DF2": [0.56, 1.22, -0.3, 2.0, 3.6], "r²SCAN+rVV10": [0.67, 1.35, -1.7, 0.8, 2.6], "optB88-vdW": [0.54, 1.19, 0.1, 2.3, 3.8], "RPBE": [0.53, 1.18, 0.2, 2.3, 3.9], "bonds_at_the_saddle": "Rh–C 3.76 Å", "log10_prefactor": 12.7}, {"step": "Rh(Me-amd)* → Rh* + Me-amd*", "rev-vdW-DF2": [0.3, 0.69, 5.0, 6.3, 7.2], "r²SCAN+rVV10": [0.35, 0.75, 4.4, 5.8, 6.7], "optB88-vdW": [0.27, 0.71, 4.7, 6.1, 7.0], "RPBE": [0.14, 0.81, 3.7, 5.2, 6.3], "bonds_at_the_saddle": "Rh–N 3.16 Å", "log10_prefactor": 12.3}, {"step": "Me-amd* → CH3NC(CH2)NCH3* + H*", "times": "1/4", "values": "as above"}, {"step": "CH3NC(CH2)NCH3* → CH3NC(CH2)NCH2* + H*", "times": "1/4", "rev-vdW-DF2": [0.46, 0.97, 3.6, 5.1, 6.2], "r²SCAN+rVV10": [0.41, 1.02, 3.0, 4.7, 5.8], "optB88-vdW": [0.52, 1.08, 2.5, 4.2, 5.4], "RPBE": [0.7, 1.16, 1.5, 3.4, 4.8], "bonds_at_the_saddle": "C–H 1.74 Å", "log10_prefactor": 13.7}, {"step": "CH3NC(CH2)NCH2* → CH3NCCH2* + CH2N*", "times": "1/4", "rev-vdW-DF2": [0.1, 0.84, 6.0, 7.5, 8.6], "r²SCAN+rVV10": [0.05, 0.96, 4.7, 6.4, 7.6], "optB88-vdW": [0.01, 0.79, 6.6, 8.0, 8.9], "RPBE": [-0.46, 0.62, 8.4, 9.5, 10.2], "bonds_at_the_saddle": "N–C 1.94 Å", "log10_prefactor": 14.9}, {"step": "CH3NCCH2* → CH3NCCH2(g)", "times": "1/4", "values": "as above"}, {"step": "CH2N* → HCN* + H*", "times": "1/4", "values": "as above"}, {"step": "Me-amd* + H* → HMe-amd*", "times": "3/4", "rev-vdW-DF2": [0.14, 0.85, 4.9, 6.4, 7.4], "r²SCAN+rVV10": [0.19, 0.96, 3.8, 5.4, 6.6], "optB88-vdW": [0.22, 0.97, 3.6, 5.3, 6.5], "RPBE": [0.09, 1.05, 2.8, 4.6, 5.9], "bonds_at_the_saddle": "N–H 1.44 Å", "log10_prefactor": 13.9}, {"step": "HMe-amd* → HMe-amd(g)", "times": "3/4", "rev-vdW-DF2": [2.08, 2.08, -3.6, 0.1, 2.7], "r²SCAN+rVV10": [2.3, 2.3, -5.8, -1.8, 1.1], "optB88-vdW": [2.13, 2.13, -4.1, -0.3, 2.3], "RPBE": [1.05, 1.05, 7.5, 9.2, 10.4], "log10_prefactor": 18.4}, {"step": "HCN* → HCN(g)", "times": "1/4", "values": "as above"}, {"step": "CO* → CO(g)", "times": "2", "values": "as above"}, {"step": "Rh* → Rh(s)", "values": "as above"}]}, "by_thermodynamics": {"about": "Each reactant's most favourable overall reaction by itself or with the film, whatever its rate, among the calculated solids and this network's gases, by rev-vdW-DF2's free energy at 300 °C.", "Rh(Me-amd)(CO)2": {"reaction": "31/4 RhSi(s) + Rh(Me-amd)(CO)2(g) → 7/4 Rh5Si3(s) + 1/2 Si3N4(s) + SiO2(s) + 15/4 C(s) + 9/4 CH4(g)", "electronic energy, and free energy at 200, 300 and 400 °C with each gas at 1 bar, in eV": {"rev-vdW-DF2": [-9.7, -9.87, -9.89, -9.89], "r²SCAN+rVV10": [-10.65, -10.82, -10.84, -10.84], "optB88-vdW": [-10.17, -10.34, -10.36, -10.36], "RPBE": [-7.54, -7.72, -7.73, -7.74]}, "agreement": "The functionals agree on the sign at 300 °C, where they differ by up to 3.11 eV, or 32% of its mean size."}, "SiH4": {"reaction": "3 RhSi(s) + SiH4(g) → Rh3Si4(s) + 2 H2(g)", "electronic energy, and free energy at 200, 300 and 400 °C with each gas at 1 bar, in eV": {"rev-vdW-DF2": [-0.26, -0.77, -0.87, -0.97], "r²SCAN+rVV10": [-0.26, -0.77, -0.87, -0.97], "optB88-vdW": [-0.15, -0.66, -0.75, -0.85], "RPBE": [-0.06, -0.58, -0.67, -0.77]}, "agreement": "The functionals agree on the sign at 300 °C, where they differ by up to 0.20 eV, or 25% of its mean size."}}, "decomposition_in_the_gas": {"method": "Single points in Gaussian bases in our DFT code, on PBE0-D3(BJ) structures, for the single steps that a search with the learned potential OrbMol-v2 found likeliest. Saddles have transition-state theory's rates, and bonds that break without one a ceiling, from rejoining at every collision. The rates are for 10 Pa of the vapour in 100 Pa of N2, and are forward ones alone, so less is lost where the products rejoin. Surfaces, chains and routes of several steps aren't counted, and can be far faster. Against 5 measured rates of silanes' and aluminium alkyls' eliminations at high pressure, the rates were off by a mean factor of 18.1 in ωB97M-V, 19.8 in PBE0-D3(BJ) and 86.0 in r²SCAN-D4. As free-energy barriers, in ωB97M-V, 8 differences between them of over 0.2 eV (0.68 on average) were 29% off, and 100% had the right sign. So ωB97M-V missed our pass mark (tenfold, with differences under 50% off and 85% right in sign). No transition metal's rate was checked, nor the slowing at low pressure. These rates aren't in the simulation.", "Rh(Me-amd)(CO)2": {"fastest_at_400_°C": "Rh(Me-amd)(CO)2 → Rh(Me-amd)(CO) + CO", "log10 of a ceiling on the calculated channels' forward rate per second at 200, 300 and 400 °C": {"ωB97M-V": [-3.4, 0.4, 3.0], "PBE0-D3(BJ)": [-6.4, -2.1, 0.9], "r²SCAN-D4": [-8.4, -3.7, -0.4], "ωB97M(2)": [-6.0, -1.8, 1.2], "CCSD(T)": [-5.2, -1.1, 1.8]}}, "SiH4": {"fastest_at_400_°C": "SiH4 → SiH2 + H2", "doubts": ["This molecule is one of the check's. At 837 °C and high pressure, ωB97M-V's rate for single molecules is 7.4 times too slow."], "log10 of the calculated channels' forward rate per second at 200, 300 and 400 °C": {"ωB97M-V": [-13.9, -9.4, -6.3], "PBE0-D3(BJ)": [-14.8, -10.2, -6.9], "r²SCAN-D4": [-15.2, -10.5, -7.2], "ωB97M(2)": [-14.9, -10.2, -7.0], "CCSD(T)": [-14.4, -9.8, -6.7]}}}}, "simulated_growth": {"about": "Simulated every 25 °C. Growth is the metal's atoms a nm² in the last cycle, and counts from 0.15. It's unlimited, as in chemical vapour deposition, if it's over 30 or if a dose of the precursor by itself still deposits over a quarter as much after 200 to 1,900 s of it, on the shared steps, which lack any traps or routes that this cycle's add. That deposit may then still be changing, by tenfold or more. What one reactant deposits otherwise is named at about that share, and etching is a net loss of the metal. Such rates assume an endless supply of gas. Self-limited growth needn't be saturated, since the cycle may clear the residues that stop a reactant by itself. A window is where growth is self-limited, the metal's share of the deposit is within 9 at.% of the film's, the precursor doesn't go on depositing with its residues, and no foreign solid is named. One is named only if it's favoured at the end of every dose (in unlimited growth, of the precursor's), among the elements and the incomplete set of compounds, nearly all binary, that were calculated. The face also has to hold over one atom a nm² of each of its foreign elements, even if only in whole ligands, so a solid may be favoured within a window too. Of several, the one that gains most for each of its atoms is named, though another may be more stable. All four functionals put every checked deposition from a halide, a carbonyl or RuO4 too far uphill, by about half of its enthalpy's mean size, so a lack of growth, or etching, may be false even where they agree.", "doubt": "Any metal from the precursor by itself grows at this compound face's rates, though it would soon cover the face, so such growth may be false. As the precursor lands, a ligand already lets go of much of its hold on the metal, so its binding includes that, and its first barriers aren't those of the whole molecule. Whether a search finds such a form is partly chance, and can make similar precursors' binding differ by over 2 eV. The precursor's carbon has no sink in the model's main runs, so any that stays shuts the face, and limits the growth by assumption. A lack of deposition by the precursor alone, or a window's upper end, is therefore no sign that it's stable. In the other limit, if its carbon can also become graphite with no barrier, which may be too easy, the precursor alone first goes on depositing at 175 °C in rev-vdW-DF2. Only bare C atoms and chains become graphite, so any other fragments can jam the face, and delay that by over 100 K.", "rev-vdW-DF2": {"outcomes": {"50 to 75 °C": "no growth of RhSi", "100 to 125 °C": "no growth of RhSi, with solid C favoured", "150 °C": "no growth of RhSi, with solid SiC favoured", "175 to 650 °C": "unlimited growth, with solid C favoured"}, "°C": [100, 150, 200, 250, 300, 350, 400], "Rh in a cycle": [0, 0.13, 3.5, 38, 380, 2700, 14000], "Si in a cycle": [0, 0.17, 4.7, 51, 500, 3600, 19000], "Rh from the precursor alone, with no sink for its carbon": [0, 0.075, 2.7, 38, 380, 2700, 14000], "Rh from the precursor alone, if its residues can form solids, and its carbon graphite, with no barrier": [0, 0.075, 2.7, 38, 380, 2700, 14000], "earlier_cycles_that_did_grow_where_the_last_doesn't,_if_ten_or_more": {"150 °C": 12}, "C left in broken ligands by its first dose": [12, 12, 6.9, 5.0, 1.2, 0.51, 0.33], "at_150_°C_where_the_cycles_give_no_growth": {"left_on_each_nm2": {"Si*": 15, "Rh(CO)2*": 3.0, "Rh(CO)*": 0.51, "CH2NC*": 0.093}, "most_limiting_step": "Rh(CO)* → Rh* + CO*, in the dose and purge of SiH4. Its barrier on the bare face is 1.24 eV. Made ten times faster both ways, it raises the growth a few cycles later from 0.13 to 0.33, the most of 24 tried that pile up no residue. Over the last 20 of 200 more cycles the mean growth is 0.33 with that haste, and 0.13 without. It makes a bare adatom, which real growth may not need."}}, "r²SCAN+rVV10": {"outcomes": {"50 to 125 °C": "no growth of RhSi", "150 to 175 °C": "no growth of RhSi, with solid SiC favoured", "200 to 650 °C": "unlimited growth, with solid C favoured"}, "°C": [100, 150, 200, 250, 300, 350, 400], "Rh in a cycle": [0, 0.02, 0.49, 4.1, 28, 250, 1600], "Si in a cycle": [0, 0.027, 0.65, 5.4, 38, 330, 2100], "Rh from the precursor alone, with no sink for its carbon": [0, 0.0055, 0.26, 3.5, 29, 240, 1600], "Rh from the precursor alone, if its residues can form solids, and its carbon graphite, with no barrier": [0, 0.0055, 0.26, 3.5, 29, 240, 1600], "C left in broken ligands by its first dose": [8.5, 11, 12, 12, 9.4, 2.4, 1.4], "at_175_°C_where_the_cycles_give_no_growth": {"left_on_each_nm2": {"Si*": 15, "Rh(CO)2*": 3.3, "Rh(CO)*": 0.38, "CH3NCCH2*": 0.061}, "most_limiting_step": "Rh(CO)* → Rh* + CO*, in the dose and purge of SiH4. Its barrier on the bare face is 1.32 eV. Made ten times faster both ways, it raises the growth a few cycles later from 0.077 to 0.17, the most of 19 tried that pile up no residue. Over the last 20 of 200 more cycles the mean growth is 0.19 with that haste, and 0.079 without. It makes a bare adatom, which real growth may not need."}}, "optB88-vdW": {"outcomes": {"50 to 100 °C": "no growth of RhSi", "125 to 650 °C": "unlimited growth, with solid C favoured"}, "°C": [100, 150, 200, 250, 300, 350, 400], "Rh in a cycle": [0.021, 0.99, 5.1, 63, 670, 4400, 23000], "Si in a cycle": [0.028, 1.3, 6.8, 84, 890, 5900, 30000], "Rh from the precursor alone, with no sink for its carbon": [0.0059, 0.47, 5.0, 61, 650, 4400, 23000], "Rh from the precursor alone, if its residues can form solids, and its carbon graphite, with no barrier": [0.0059, 0.47, 5.0, 61, 650, 4400, 23000], "C left in broken ligands by its first dose": [12, 12, 7.7, 3.3, 2.0, 0.41, 0.34], "at_100_°C_where_the_cycles_give_no_growth": {"left_on_each_nm2": {"Si*": 4.2, "SiN(C(CH3)(NCH3))(CH3)*": 2.3, "Rh(Me-amd)(CO)*": 1.8, "Rh(CO)2*": 0.58}, "most_limiting_step": "The face is still slowly filling with N, of which the doses remove less than they bring."}}, "RPBE": {"outcomes": {"50 to 100 °C": "no growth of RhSi", "125 °C": "no growth of RhSi, with solid Si3N4 favoured", "150 °C": "self-limited growth, off the film's composition, with solid Si3N4 favoured", "175 °C": "self-limited growth, with solid Si3N4 favoured", "200 °C": "unlimited growth, with solid C favoured", "225 °C": "unlimited growth, with solid Si3N4 favoured", "250 to 275 °C": "unlimited growth, with solid C favoured; a dose converts or removes nearly all of the main solid within reach, so the amounts may depend on that assumed depth", "300 to 425 °C": "unlimited growth, with solid C favoured", "450 to 525 °C": "unlimited growth, off the film's composition, with solid C favoured", "550 to 650 °C": "unlimited growth, off the film's composition"}, "°C": [100, 150, 200, 250, 300, 350, 400], "Rh in a cycle": [0.013, 0.17, 2.8, 12, 72, 550, 3000], "Si in a cycle": [0, 0.03, 2.9, 16, 95, 590, 3000], "Rh from the precursor alone, with no sink for its carbon": [0.018, 0.021, 0.79, 8.2, 66, 550, 3000], "Rh from the precursor alone, if its residues can form solids, and its carbon graphite, with no barrier": [0.018, 0.021, 0.79, 8.2, 66, 550, 3000], "still_changing_in_the_last_cycle": "75 °C", "C left in broken ligands by its first dose": [2.2, 4.4, 7.9, 0.0069, 0, 0, 0], "at_125_°C_where_the_cycles_give_no_growth": {"left_on_each_nm2": {"SiN(C(CH3)(NCH3))(CH3)*": 3.2, "Me-amd*": 2.3, "Rh(Me-amd)(CO)*": 0.15}, "most_limiting_step": "Me-amd* → CH3CNCH3* + CH3N*, in the dose and purge of SiH4. Its barrier on the bare face is 1.43 eV. Made ten times faster both ways, it raises the growth a few cycles later from 0.022 to 0.04, the most of 15 tried that pile up no residue. Over the last 20 of 200 more cycles the mean growth is 0.06 with that haste, and 0.021 without."}}, "rev-vdW-DF2, if every adsorbate crowds every other": {"50 °C": "no growth of RhSi, with solid SiO2 favoured", "75 to 100 °C": "no growth of RhSi", "125 to 150 °C": "no growth of RhSi, with solid Si3N4 favoured", "175 to 200 °C": "no growth of RhSi, with solid C favoured", "225 to 275 °C": "no growth of RhSi, with solid Si3N4 favoured", "300 to 375 °C": "no growth of RhSi", "400 °C": "no growth of RhSi, with solid SiC favoured", "425 to 500 °C": "no growth of RhSi", "525 to 650 °C": "unlimited growth, with solid C favoured"}}, "one_simulated_cycle": {"about": "Cycle 68 of rev-vdW-DF2's simulation at 175 °C, on each nm². Only the largest amounts are given.", "doses": [{"dose": "Rh(Me-amd)(CO)2", "gases_given_off_less_taken_up": {"CO(g)": 1.6, "H2(g)": 1.1, "Rh(Me-amd)(CO)2(g)": -0.88, "HCN(g)": 0.84, "CH3NCCH2(g)": 0.68, "CH3CHNCH3(g)": 0.12, "C2H4(g)": 0.035}, "left_after_its_purge": {"Si*": 14, "Rh(CO)2*": 1.9, "Rh(CO)*": 0.69, "CH3NCCH2*": 0.42, "CH3CNCH3*": 0.41, "CH2NC*": 0.33}, "change_in_solids": {"Rh3Si4(s)": 0.18}}, {"dose": "SiH4", "gases_given_off_less_taken_up": {"H2(g)": 2.4, "SiH4(g)": -1.2, "CO(g)": 0.17, "HCN(g)": 0.043, "CH3CHNCH3(g)": 0.008}, "left_after_its_purge": {"Si*": 15, "Rh(CO)2*": 2.1, "CH3NCCH2*": 0.6, "CH2NC*": 0.26, "CN*": 0.23, "Rh(CO)*": 0.21}, "change_in_solids": {"Rh3Si4(s)": 0.12}}]}, "simulated_window_up_to_400_°C": {"rev-vdW-DF2": "none", "r²SCAN+rVV10": "none", "optB88-vdW": "none", "RPBE": "none", "agreement": "No functional has one.", "rev-vdW-DF2, if every adsorbate crowds every other": "none", "self-limited growth, without the window's other conditions": {"rev-vdW-DF2": "none", "r²SCAN+rVV10": "none", "optB88-vdW": "none", "RPBE": "150 to 175 °C"}}}